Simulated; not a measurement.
{"material": "HfO2 with Sc on 6.25% of the cation sites and compensating vacancies on 1.56% of the O sites, as a (001) film at -1% biaxial strain", "series": ["Fluorite oxides with 2 Sc on cation sites and 1 anion vacancy, in a cell of 32 formula units, as a (001) film at -1% strain: the host changes", "HfO2 with 2 X on cation sites and 1 anion vacancy, in a cell of 32 formula units, as a (001) film at -1% strain: the element X changes", "HfO2 with 2 Sc on cation sites and 1 anion vacancy, in a cell of 32 formula units, as a (001) film: the strain changes"], "method": "Plane-wave PAW DFT in our DFT code, with static nuclei, in a neutral periodic cell of 32 formula units, Hf30Sc2O63. Structures were searched with the learned potential PET-MAD, which also proposed the steps, and relaxed on r²SCAN+rVV10's forces at the k-point (¼, ¼, ¼). Values in r²SCAN, PBEsol and LDA are each relaxed again in that functional, on its own lattice, and HSE06's are single points on the r²SCAN+rVV10 structures. Energies, gaps and charges are taken on four k-points that include Γ, after a search for lower electronic states, which also tries spin in the main method, and in the others if the gap is narrow. A gap is between the last filled and the first empty level there, a defect's included. The smooth cutoff is centred at 570 eV, or 510 eV in HSE06. The film is a bulk cell with no surfaces, whose plane is held at this strain from the same composition's stress-free polar phase (positive is tensile). It can stretch and shear out of that plane. The polar phase's long axis is a, its polar and spacer layers alternate along b, and its polar axis is c. Space groups are those of the pure oxides. The starting state was tested for a plateau by relaxing its atoms further, towards 0.001 eV/Å, and then its cell if they moved, and any fall of over 0.5 meV per formula unit was kept. The reversed states and any minimum on a route weren't tested so. The cations are in one fixed quasi-random arrangement. Coordinations are Hoppe's effective ones, with their weighted bond lengths. The dopants' and vacancies' sites aren't searched again in the reversed state, so it can differ in energy. Uniform reversal is a climbing elastic band on which the rows of anions along c are held in step, as is the ions' net shift along a and b. The atoms are otherwise free. A barrier is its top over the starting state. That top wasn't tested for a second unstable direction, so a lower way may lie beside it. The polarisation is half the charge that a reversal moves along c, by Berry phases. Those phases, and the images' and the reversed state's energies, are at (¼, ¼, ¼). The steepest slope is the field along c at which the band's own path would run downhill throughout. Nothing is relaxed in a field, so it only estimates the intrinsic coercive field. Real films switch by nuclei and moving walls, at lower fields. The free path holds no atoms, and its barrier depends on the cell's size. It was searched with PET-MAD, on which its way between the saddles rests. The other methods have only the saddle that is highest in the main one.", "known_errors": ["The checks against measurements give mean differences, for r²SCAN+rVV10 unless another method is named. Our marks were set beforehand. A value's is in brackets, and changes between compositions or stresses have to be within 50% of their size, with 80% going the right way.", "The polarisation by the tetragonal route, against spontaneous ones inferred from Y-doped HfO2 films: 12% off on 3 values (mark 20%). This met our marks.", "That polarisation, against √3 times the remanent one of (111) HfO2 films with Ce, Y or Zr: 2.1 times as large on 5 values (mark 20%); the changes are 46% off; 2 of 2 go the right way. This missed our marks. A remanent value counts only the part of a film that is polar and switches.", "The steepest slope of a uniform reversal's energy against its polarisation, on the route where it's least, against the coercive fields along c of (111) HfO2 films with Ce, Y or Zr: 7.7 times as large on 5 values (mark 50%). This missed our marks. Films switch by nuclei and moving walls.", "Barriers have no measured values. Other dopants weren't checked, nor the effects of vacancies or strain.", "VASP's r²SCAN+rVV10 differs by 4% on 22 barriers (of 74 meV per formula unit on average).", "In undoped crystals, on 24 barriers (of 106 meV per formula unit on average), the differences from the RPA are 5% for r²SCAN+rVV10, 7% for r²SCAN, 5% for PBEsol, 9% for LDA and 12% for HSE06.", "The free path is searched twice, the second time harder, and the lower sound one is kept. ", "Our DFT code warns that the Berry phases' mesh is coarse, but 2×2×4 k-points changed 15 polarisations by 0.3% at most.", "Another quasi-random arrangement of the dopants changed 48 uniform barriers by 11% on average, and 37 meV per formula unit at most."], "doubts": ["Some of these results are doubtful; see the notes after them."], "starting_state": {"r²SCAN+rVV10": {"a_b_c_A": [5.172, 4.969, 5.088], "angles_deg": [89.8, 89.8, 90.0], "volume_per_cation_site_A3": 32.68, "by_element": {"Sc": {"coordination": 6.3, "bond_A": 2.127, "bader_charge_e": 2.11}, "Hf": {"coordination": 6.7, "bond_A": 2.12, "bader_charge_e": 2.73}, "O": {"coordination": 3.4, "bond_A": 2.119, "bader_charge_e": -1.36}}, "mean_anion_shifts_from_fluorite_A": {"tetragonal_along_a": 0.332, "polar_along_c": 0.279, "antipolar_along_c": 0.28}, "mean_stress_in_the_plane_GPa": -4.9}, "gap_eV": {"r²SCAN+rVV10": 3.88, "HSE06": 5.05}}, "uniform_reversal": {"by the tetragonal structure": {"motion": "The threefold oxygens go back through their fluorite sites, and the same layers end polar.", "barrier_meV_per_formula_unit": {"r²SCAN+rVV10": 67.8, "PBEsol": 63.3, "LDA": 60.0, "HSE06": 62.4}, "polarisation_uC_per_cm2": {"r²SCAN+rVV10": 53.2, "r²SCAN": 51.7, "PBEsol": 53.5, "LDA": 55.4}, "steepest_slope_as_a_field_there_and_back_MV_per_cm": {"r²SCAN+rVV10": [16.1, 15.2], "PBEsol": [15.1, 14.2], "LDA": [15.0, 14.3]}, "reversed_state's_energy_meV_per_formula_unit": {"r²SCAN+rVV10": 6.0, "r²SCAN": 6.1, "PBEsol": 5.6, "LDA": 5.5}, "no_field": "In r²SCAN the band takes another way, or is too irregular for one.", "r²SCAN+rVV10": {"tetragonal_minimum": "yes", "anions'_mean_travel_against_the_cations_A": 0.556, "effective_charge_of_an_anion_over_that_travel_e": -1.98, "images": {"charge_switched_uC_per_cm2": [0.0, 6.5, 13.3, 21.8, 33.1, 41.1, 51.9, 64.0, 73.5, 84.3, 92.8, 99.9, 106.4], "energy_meV_per_formula_unit": [0.0, 8.8, 30.0, 54.4, 65.7, 62.6, 58.8, 63.6, 67.7, 58.0, 35.9, 15.0, 6.0], "largest_force_left_eV_per_A": 0.03}}, "top": {"r²SCAN+rVV10": {"a_b_c_A": [5.172, 4.969, 5.082], "angles_deg": [90.3, 90.2, 90.0], "volume_per_cation_site_A3": 32.65, "by_element": {"Sc": {"coordination": 6.2, "bond_A": 2.125, "bader_charge_e": 2.12}, "Hf": {"coordination": 6.5, "bond_A": 2.121, "bader_charge_e": 2.73}, "O": {"coordination": 3.3, "bond_A": 2.121, "bader_charge_e": -1.37}}, "mean_anion_shifts_from_fluorite_A": {"tetragonal_along_a": 0.266, "polar_along_c": -0.097, "antipolar_along_c": -0.074}, "mean_stress_in_the_plane_GPa": -4.7}, "gap_eV": {"r²SCAN+rVV10": 4.54, "HSE06": 5.71}}}, "with the layers changing roles": {"motion": "The spacer layers turn polar as the polar ones turn into spacers. Halfway is the Pbcn structure, or the tetragonal one where the antipolar shift vanishes.", "barrier_meV_per_formula_unit": {"r²SCAN+rVV10": 72.3, "r²SCAN": 72.3, "PBEsol": 67.1, "LDA": 64.6, "HSE06": 66.7}, "polarisation_uC_per_cm2": {"r²SCAN+rVV10": 53.2, "r²SCAN": 51.5, "PBEsol": 53.3, "LDA": 55.2}, "steepest_slope_as_a_field_there_and_back_MV_per_cm": {"r²SCAN+rVV10": [15.9, 14.8], "r²SCAN": [16.0, 14.7], "PBEsol": [14.9, 13.7], "LDA": [14.8, 13.7]}, "reversed_state's_energy_meV_per_formula_unit": {"r²SCAN+rVV10": 14.7, "r²SCAN": 14.6, "PBEsol": 15.3, "LDA": 16.3}, "antipolar_shift_near_halfway_A": {"r²SCAN+rVV10": 0.01, "r²SCAN": 0.01, "PBEsol": 0.0, "LDA": 0.01}, "r²SCAN+rVV10": {"anions'_mean_travel_against_the_cations_A": 0.555, "effective_charge_of_an_anion_over_that_travel_e": -1.98, "images": {"charge_switched_uC_per_cm2": [0.0, 9.3, 20.3, 34.1, 41.1, 48.2, 54.7, 60.8, 66.8, 74.8, 87.2, 97.5, 106.4], "energy_meV_per_formula_unit": [0.0, 16.6, 50.2, 66.4, 64.3, 61.3, 61.0, 64.0, 68.7, 72.2, 58.2, 28.7, 14.7], "largest_force_left_eV_per_A": 0.03}}, "top": {"r²SCAN+rVV10": {"a_b_c_A": [5.172, 4.969, 5.084], "angles_deg": [90.4, 91.0, 90.0], "volume_per_cation_site_A3": 32.65, "by_element": {"Sc": {"coordination": 6.0, "bond_A": 2.12, "bader_charge_e": 2.12}, "Hf": {"coordination": 6.5, "bond_A": 2.119, "bader_charge_e": 2.73}, "O": {"coordination": 3.3, "bond_A": 2.12, "bader_charge_e": -1.37}}, "mean_anion_shifts_from_fluorite_A": {"tetragonal_along_a": 0.269, "polar_along_c": -0.103, "antipolar_along_c": 0.087}, "mean_stress_in_the_plane_GPa": -5.1}, "gap_eV": {"r²SCAN+rVV10": 4.51, "HSE06": 5.67}}}, "across the cation planes": {"motion": "The threefold oxygens go on through a plane of cations, by the Pbcm structure. That moves charge the opposite way to the other two routes.", "barrier_meV_per_formula_unit": {"r²SCAN+rVV10": 163.5, "r²SCAN": 174.0, "PBEsol": 160.2, "LDA": 156.5, "HSE06": 185.9}, "polarisation_uC_per_cm2": {"r²SCAN+rVV10": 67.0, "r²SCAN": 67.9, "PBEsol": 66.8, "LDA": 67.0}, "steepest_slope_as_a_field_there_and_back_MV_per_cm": {"r²SCAN+rVV10": [19.8, 20.2], "r²SCAN": [20.0, 20.6], "PBEsol": [20.9, 21.2], "LDA": [22.3, 23.1]}, "reversed_state's_energy_meV_per_formula_unit": {"r²SCAN+rVV10": 1.7, "r²SCAN": 1.8, "PBEsol": 1.7, "LDA": 1.7}, "r²SCAN+rVV10": {"anions'_mean_travel_against_the_cations_A": 0.693, "effective_charge_of_an_anion_over_that_travel_e": -2.0, "images": {"charge_switched_uC_per_cm2": [0.0, 7.7, 18.4, 31.9, 48.8, 69.2, 86.7, 102.3, 115.6, 126.2, 134.0], "energy_meV_per_formula_unit": [0.0, 11.1, 49.4, 101.9, 148.8, 163.5, 149.1, 101.9, 47.6, 12.3, 1.7], "largest_force_left_eV_per_A": 0.04}}, "top": {"r²SCAN+rVV10": {"a_b_c_A": [5.172, 4.969, 5.022], "angles_deg": [90.0, 89.8, 90.0], "volume_per_cation_site_A3": 32.27, "by_element": {"Sc": {"coordination": 5.6, "bond_A": 2.094, "bader_charge_e": 2.1}, "Hf": {"coordination": 6.3, "bond_A": 2.114, "bader_charge_e": 2.71}, "O": {"coordination": 3.2, "bond_A": 2.105, "bader_charge_e": -1.36}}, "mean_anion_shifts_from_fluorite_A": {"tetragonal_along_a": 0.368, "polar_along_c": 0.63, "antipolar_along_c": 0.629}, "mean_stress_in_the_plane_GPa": -2.3}, "gap_eV": {"r²SCAN+rVV10": 3.59, "HSE06": 4.74}}}}, "easiest_uniform_route": {"r²SCAN+rVV10": "by the tetragonal structure", "PBEsol": "by the tetragonal structure", "LDA": "by the tetragonal structure", "HSE06": "by the tetragonal structure"}, "lowest_free_path_found": {"search": "PET-MAD relaxed 14 paths, towards 3 reversed states. The one that was kept, by its r²SCAN+rVV10 top, began as the route across the cation planes, taken by single rows of oxygen. It has 6 high summits in PET-MAD, of which r²SCAN+rVV10 refined 1.", "barrier_meV_per_formula_unit": {"r²SCAN+rVV10": 31.8, "r²SCAN": 31.1, "PBEsol": 29.1, "LDA": 32.1, "HSE06": 33.0}, "PET-MAD": {"deepest_well_on_the_way_under_both_polar_states_meV_per_formula_unit": 52}, "r²SCAN+rVV10": {"barrier_eV_per_cell": 1.02, "barrier_over_the_lowest_uniform_one": 0.47, "rows_of_oxygen_at_the_top": {"under a fifth of the way": 0, "on their way": 3, "over four fifths of the way": 5}}, "top": {"r²SCAN+rVV10": {"a_b_c_A": [5.172, 4.969, 5.109], "angles_deg": [92.7, 90.1, 90.0], "volume_per_cation_site_A3": 32.79, "by_element": {"Sc": {"coordination": 6.3, "bond_A": 2.128, "bader_charge_e": 2.11}, "Hf": {"coordination": 6.6, "bond_A": 2.116, "bader_charge_e": 2.72}, "O": {"coordination": 3.4, "bond_A": 2.114, "bader_charge_e": -1.36}}, "mean_anion_shifts_from_fluorite_A": {"tetragonal_along_a": 0.291, "polar_along_c": 0.864, "antipolar_along_c": 0.859}, "mean_stress_in_the_plane_GPa": -4.5}, "gap_eV": {"r²SCAN+rVV10": 4.08, "HSE06": 5.27}}}, "changes": {"from": "HfO2 with Sc on 6.25% of the cation sites and compensating vacancies on 1.56% of the O sites, as a (001) film at 0% biaxial strain", "the barrier to uniform reversal by the tetragonal structure, in meV per formula unit": {"r²SCAN+rVV10": -2.6, "PBEsol": -3.1, "LDA": -4.4, "HSE06": -4.1, "methods_agree_on_the_sign": "yes among these, but there is no value in r²SCAN"}, "the barrier to uniform reversal with the layers changing roles, in meV per formula unit": {"r²SCAN+rVV10": 2.1, "LDA": -1.5, "HSE06": 1.8, "methods_agree_on_the_sign": "too close to tell among these, but there is no value in r²SCAN and PBEsol", "note": "The other case's record lists a doubt on this."}, "the barrier to uniform reversal across the cation planes, in meV per formula unit": {"r²SCAN+rVV10": -4.9, "r²SCAN": -5.5, "PBEsol": -7.6, "LDA": -8.3, "HSE06": -9.0, "methods_agree_on_the_sign": "yes"}, "the barrier on the lowest free path found, in meV per formula unit": {"r²SCAN+rVV10": -1.4, "r²SCAN": -1.5, "PBEsol": -1.1, "LDA": -0.6, "HSE06": -1.4, "methods_agree_on_the_sign": "too close to tell", "note": "The other case's record lists a doubt on this."}, "the polarisation that reverses by the tetragonal structure, in μC/cm²": {"r²SCAN+rVV10": 2.9, "r²SCAN": 3.0, "PBEsol": 2.7, "LDA": 2.4, "methods_agree_on_the_sign": "yes"}, "the polarisation that reverses across the cation planes, in μC/cm²": {"r²SCAN+rVV10": -0.5, "r²SCAN": -0.7, "PBEsol": -0.4, "LDA": 0.0, "methods_agree_on_the_sign": "too close to tell"}}, "r²SCAN+rVV10_structure_at_the_top_by_the_tetragonal_structure": {"cell_A": [[10.344, 0.0, 0.0], [0.0, 9.937, 0.0], [-0.033, -0.045, 10.164]], "fractional_positions": {"Sc": "0.9894 0.0058 0.0303; 0.2472 0.5148 0.2863", "Hf": "0.9959 0.0049 0.5251; 0.0104 0.2502 0.2713; 0.0030 0.2495 0.7766; 0.9964 0.5046 0.0289; 0.9956 0.5010 0.5208; 0.0078 0.7537 0.2688; 0.0063 0.7493 0.7788; 0.2547 0.0041 0.2740; 0.2531 0.9954 0.7692; 0.2341 0.2327 0.0098; 0.2402 0.2493 0.5246; 0.2555 0.5046 0.7773; 0.2439 0.7465 0.0264; 0.2407 0.7448 0.5253; 0.4940 0.0040 0.0233; 0.4936 0.0016 0.5260; 0.5103 0.2426 0.2823; 0.4994 0.2507 0.7760; 0.5103 0.5108 0.0135; 0.4940 0.5019 0.5190; 0.5043 0.7445 0.2720; 0.5043 0.7521 0.7687; 0.7602 0.0042 0.2791; 0.7598 0.0044 0.7757; 0.7386 0.2466 0.0283; 0.7428 0.2454 0.5301; 0.7564 0.5038 0.2759; 0.7605 0.5082 0.7742; 0.7470 0.7562 0.0239; 0.7471 0.7479 0.5238", "O": "0.1420 0.1190 0.1482; 0.1054 0.1212 0.3953; 0.1456 0.1159 0.6445; 0.1046 0.1160 0.8970; 0.1135 0.3686 0.1313; 0.1532 0.3709 0.3898; 0.0881 0.3607 0.6305; 0.1557 0.3600 0.8751; 0.1440 0.6221 0.1480; 0.1031 0.6258 0.3990; 0.1473 0.6142 0.6475; 0.1069 0.6137 0.8974; 0.0973 0.8670 0.1309; 0.1608 0.8690 0.3848; 0.0935 0.8647 0.6339; 0.1630 0.8543 0.8767; 0.3894 0.1529 0.1410; 0.3561 0.1345 0.3978; 0.3951 0.1285 0.6485; 0.3520 0.1226 0.8923; 0.4044 0.3897 0.3687; 0.3433 0.3801 0.6406; 0.3967 0.3735 0.9123; 0.3952 0.6084 0.1493; 0.3573 0.6391 0.4021; 0.3969 0.6258 0.6501; 0.3604 0.6290 0.8989; 0.3452 0.8866 0.1322; 0.4131 0.8921 0.3757; 0.3474 0.8793 0.6318; 0.4085 0.8841 0.8819; 0.6414 0.1154 0.1524; 0.6090 0.1140 0.4038; 0.6435 0.1203 0.6547; 0.5993 0.1306 0.9043; 0.5792 0.3639 0.1344; 0.6587 0.3612 0.3833; 0.5875 0.3622 0.6315; 0.6526 0.3783 0.8874; 0.6505 0.6179 0.1408; 0.6040 0.6131 0.3910; 0.6471 0.6160 0.6409; 0.6108 0.6299 0.8900; 0.5891 0.8603 0.1289; 0.6607 0.8585 0.3781; 0.5961 0.8651 0.6318; 0.6552 0.8778 0.8880; 0.8893 0.1393 0.1494; 0.8571 0.1353 0.4002; 0.8953 0.1337 0.6466; 0.8496 0.1422 0.8946; 0.8430 0.3898 0.1283; 0.9080 0.3894 0.3758; 0.8403 0.3885 0.6309; 0.9097 0.3936 0.8799; 0.8969 0.6339 0.1476; 0.8539 0.6329 0.3967; 0.8985 0.6338 0.6467; 0.8579 0.6376 0.8979; 0.8446 0.8867 0.1375; 0.9107 0.8887 0.3823; 0.8433 0.8895 0.6297; 0.9075 0.8899 0.8811"}}, "notes_on_the_results": {"doubts": ["In r²SCAN the band by the tetragonal structure settled on another way than in r²SCAN+rVV10, so its top (75.6 meV per formula unit) isn't counted as this route's barrier.", "In PET-MAD the free path passes through a structure 52 meV per formula unit below both polar states. The barrier that is given counts from the start, and the climb out of that structure is larger."]}, "run_times": ["tighter r²SCAN+rVV10 relaxations of the phases in our DFT code, 7 runs (95 atoms): 54 to 164 s each on 8 vCPUs (AMD EPYC 9755, Intel Xeon).", "one route's r²SCAN+rVV10 relaxations and elastic bands in our DFT code, with starts and steps from PET-MAD, 3 runs (95 atoms): 889 to 1,626 s each on 8 vCPUs (AMD EPYC 9755).", "a search for paths with PET-MAD, and its r²SCAN+rVV10 saddles in our DFT code, 2 runs (95 atoms): 1,170 to 1,844 s each on 16 vCPUs (AMD EPYC 9755).", "r²SCAN+rVV10 single points in our DFT code, with a search for lower electronic states and Bader charges (95 atoms): 2,618 s on 8 vCPUs (AMD EPYC 9755).", "the phases, bands and saddle relaxed again in r²SCAN, in our DFT code, with steps from PET-MAD (95 atoms): 2,204 s on 8 vCPUs (AMD EPYC 9755).", "tighter r²SCAN relaxations of the phases in our DFT code (95 atoms): 347 s on 8 vCPUs (AMD EPYC 9755).", "r²SCAN single points in our DFT code, with a search for lower electronic states (95 atoms): 1,293 s on 8 vCPUs (AMD EPYC 9755).", "the phases, bands and saddle relaxed again in PBEsol, in our DFT code, with steps from PET-MAD (95 atoms): 2,160 s on 8 vCPUs (AMD EPYC 9755).", "tighter PBEsol relaxations of the phases in our DFT code (95 atoms): 325 s on 8 vCPUs (AMD EPYC 9755).", "PBEsol single points in our DFT code, with a search for lower electronic states (95 atoms): 250 s on 8 vCPUs (AMD EPYC 9755).", "the phases, bands and saddle relaxed again in LDA, in our DFT code, with steps from PET-MAD (95 atoms): 2,111 s on 8 vCPUs (AMD EPYC 9755).", "tighter LDA relaxations of the phases in our DFT code (95 atoms): 212 s on 8 vCPUs (AMD EPYC 9755).", "LDA single points in our DFT code, with a search for lower electronic states (95 atoms): 191 s on 8 vCPUs (AMD EPYC 9755).", "HSE06 single points in our DFT code, with a search for lower electronic states (95 atoms): 90 s on one H100.", "r²SCAN+rVV10 single points in our DFT code, with a search for lower electronic states and Berry phases (95 atoms): 2,818 s on 8 vCPUs (AMD EPYC 9755).", "r²SCAN single points in our DFT code, with a search for lower electronic states and Berry phases (95 atoms): 2,934 s on 8 vCPUs (AMD EPYC 9755).", "PBEsol single points in our DFT code, with a search for lower electronic states and Berry phases (95 atoms): 649 s on 8 vCPUs (AMD EPYC 9755).", "LDA single points in our DFT code, with a search for lower electronic states and Berry phases (95 atoms): 633 s on 8 vCPUs (AMD EPYC 9755)."]}